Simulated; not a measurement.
{"formula": "Ba4SnTeBr2", "space_group": "P2/m", "property": "electric field gradients and quadrupole couplings", "method": {"name": "r²SCAN+rVV10", "program": "dft", "known_error": "In our tests on 74 crystals, 83 quadrupole couplings of various elements lay typically 10% from the measured ones, and within 25% four times in five, though small ones can be far off."}, "notes": ["The gradients are for atoms at rest. Vzz is the tensor's principal value of largest size. A coupling is the size of eQVzz/h, for the isotope's tabulated quadrupole moment Q (Stone, IAEA, INDC(NDS)-0833, 2021). A site's number counts its element's sites in the structure's order.", "Spin–orbit coupling is left out, which can move the gradients at and beside Sn and Te. In our tests it moved some heavy elements' by next to nothing, and Bi's in Bi₂Se₃ by over half."], "caution": "Some of these results are doubtful; see the notes after them.", "structure": {"cell": {"a": 8.17, "b": 5.001, "c": 8.676, "beta": 110.68}, "sites": [["Ba", "2m", 0.2409, 0, 0.7575], ["Ba", "2n", 0.2411, 0.5, 0.2396], ["Sn", "1a", 0, 0, 0], ["Te", "1f", 0, 0.5, 0.5], ["Br", "1e", 0.5, 0.5, 0], ["Br", "1g", 0.5, 0, 0.5]], "relaxed_in": "r²SCAN+rVV10", "starting_structure": "a calculated one from the Alexandria database"}, "values": {"sites": {"Ba1": {"Vzz_1e21_V_per_m2": -5.2, "asymmetry": 0.67, "isotope": "137Ba", "quadrupole_coupling_size_MHz": 29.7, "highest_NQR_line_MHz": 15.9}, "Ba2": {"Vzz_1e21_V_per_m2": 5.92, "asymmetry": 0.89, "isotope": "137Ba", "quadrupole_coupling_size_MHz": 33.8, "highest_NQR_line_MHz": 19.0}, "Sn": {"Vzz_1e21_V_per_m2": 3.82, "asymmetry": 0.57}, "Te": {"Vzz_1e21_V_per_m2": 5.49, "asymmetry": 0.87}, "Br1": {"Vzz_1e21_V_per_m2": -5.63, "asymmetry": 0.16, "Vzz_axis": "along a", "isotope": "79Br", "quadrupole_coupling_size_MHz": 42.0, "highest_NQR_line_MHz": 21.1}, "Br2": {"Vzz_1e21_V_per_m2": -5.58, "asymmetry": 0.04, "Vzz_axis": "at 48° to its shortest bond (to Ba)", "isotope": "79Br", "quadrupole_coupling_size_MHz": 41.7, "highest_NQR_line_MHz": 20.8}}}, "ground_state": {"method": "r²SCAN+rVV10", "program": "dft", "energy_above_hull_meV_per_atom": 51, "magnetic_order": "none"}, "notes_on_the_results": {"notes": ["By Löwdin's projections, Br1's p orbital along the axis of Vzz holds 1.81 electrons, and the two across it 1.80 each on average; Br2's p orbital along the axis of Vzz holds 1.82 electrons, and the two across it 1.80 each on average. These counts move charge from anions to cations, so they compare only between sites with like neighbours, and to about 0.03 electron. In our tests an imbalance of under 0.2 electron followed the gradient poorly.", "At Ba1, Ba2, Sn and Te, a coarser mesh of k-points may change the gradient by up to a quarter, or by 0.04 × 10²¹ V/m² where it is small.", "Where the asymmetry is near 1, Vzz's sign and axis say little.", "The remaining notes are on the crystal's structure and ground state.", "The ground state's bands, in r²SCAN+rVV10, touch or overlap only slightly, and that functional can close a real gap."]}, "run_times": {"this_property": ["r²SCAN+rVV10 single point with electric field gradients, 2 runs (8 atoms): 29 s (588 k-points) and 59 s (1,120 k-points) on 16 vCPUs (Intel Xeon).", "r²SCAN+rVV10 single point (8 atoms, 270 k-points): 21 s on 16 vCPUs (Intel Xeon).", "Together these used 29 vCPU-minutes."]}}